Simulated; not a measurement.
{"formula": "Ge3N4", "space_group": "Fd-3m", "property": "the elastic constants, and the bulk, shear and Young's moduli, in a hybrid", "method": {"name": "small strains in a hybrid, starting from the crystal as relaxed in r²SCANh", "program": "dft", "run_in": "r²SCANh", "as_run": ["The DFT code strained the relaxed crystal in r²SCANh. Its stresses are corrected for a coarse k-mesh by runs of r²SCAN."], "in_general": "The crystal is strained slightly along each independent direction, in the hybrid that relaxed it and its own magnetic order. Each cell's atoms are relaxed on a coarse k-mesh, and r²SCAN's change of stress on a fine one corrects for that, except in a magnetic or correlated insulator, or where a strain nearly closes r²SCAN's gap. The moduli are Hill's means at 0 K. The DFT code relaxes the crystal and each strained cell's atoms, and gives the stresses. Our own scripts combine them and fit the constants."}, "notes": ["The DFT code strained the relaxed crystal in r²SCANh. Its stresses are corrected for a coarse k-mesh by runs of r²SCAN."], "structure": {"origin_choice": 2, "cell": {"a": 8.184}, "sites": [["Ge", "8a", 0.125, 0.125, 0.125], ["Ge", "16d", 0.5, 0.5, 0.5], ["N", "32e", 0.258, 0.258, 0.258]], "relaxed_in": "r²SCANh", "starting_structure": "a calculated one from the Materials Project"}, "values": {"bulk_modulus_in_GPa": 261, "shear_modulus_in_GPa": 189, "Young's_modulus_in_GPa": 458}, "notes_on_the_results": {"notes": ["Elastic constants in GPa (atoms relaxed under strains of about 1%): C₁₁ = 425, C₁₂ = 179, C₄₄ = 253.", "A polycrystal, by Hill's mean: bulk modulus 261 GPa, shear modulus 189 GPa, Young's modulus 458 GPa, Poisson's ratio 0.21.", "Held at the hybrid's lattice and not its own, and with its atoms relaxed, r²SCAN gives a bulk modulus of 261 GPa and a shear modulus of 186 GPa."]}, "run_times": {"this_calculation": ["r²SCAN relaxation in a fixed cell for the elastic constants, 2 runs (14 atoms, 5×5×5 k-mesh, 3 steps): 9 to 17 s each on 4 vCPUs (Intel Xeon).", "r²SCAN relaxation in a fixed cell for the elastic constants (14 atoms, 5×5×5 k-mesh, 3 steps): 4 s on 16 vCPUs (AMD EPYC).", "r²SCANh relaxation in a fixed cell for the elastic constants, 2 runs (14 atoms, 4×4×4 k-mesh): 11 s (2 steps) and 13 s (3 steps) on 16 vCPUs (AMD EPYC).", "r²SCAN single point for the elastic constants, 4 runs (14 atoms): from 5 s (4×4×4 k-mesh) to 9 s (5×5×5 k-mesh) on 4 vCPUs, summing to 30 s.", "Together these used 11 vCPU-minutes."]}}